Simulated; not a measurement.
{"formula": "Na5YbNbP4", "space_group": "Cc", "property": "relaxed structure and formation energy", "method": {"name": "r²SCAN", "program": "dft", "known_error": "On compounds other than oxides and halides in our tests, it missed measured formation enthalpies by 0.06 eV per atom and volumes by 1.6% on average. Its competing phases and elements may have used any of our builds. Put on one zero, their energies agreed within 0.13 meV per atom in nine of ten, but about one magnetic run in fifty ended in another state."}, "notes": ["A learned potential took the relaxation's first steps, and DFT finished it. No distortion of lower symmetry was looked for, except any that an order of spins or orbitals brings, so the crystal may be unstable against one.", "The hull is built from a list of measured and predicted phases of these elements, in the same method. Most of those were relaxed by a learned potential and then loosely by DFT, which in a few left the potential's cell as it was.", "In our tests the cohesive energies of 22 transition metals missed by 0.4 eV per atom on average, and a compound carries its elements' errors in proportion.", "A label such as Na1 counts that element's sites, in the structure's order.", "Our list of phases has no other structure of this formula, so none was compared.", "r²SCAN binds trivalent Yb too weakly, by about 0.6 eV for each Yb atom beyond its usual error, and divalent YbCl₂ by 0.4, in our tests against measurement.", "With spin–orbit coupling a gap in r²SCAN is usually too narrow, so it needn't be nearer the real one than the gap without."], "caution": "Some of these results are doubtful; see the notes after them.", "structure": {"cell": {"a": 9.174, "b": 15.996, "c": 7.124, "beta": 92.69}, "sites": [["Na", "4a", 0, 0.034, 0], ["Na", "4a", 0.0097, 0.3595, 0.333], ["Na", "4a", 0.2256, 0.4307, 0.7934], ["Na", "4a", 0.2895, 0.0697, 0.3531], ["Na", "4a", 0.3006, 0.2649, 0.4969], ["Yb", "4a", 0.2067, 0.2364, 0.0073], ["Nb", "4a", 0.0057, 0.1662, 0.6087], ["P", "4a", -0.0014, 0.3071, 0.7242], ["P", "4a", 0.0154, 0.1729, 0.2737], ["P", "4a", 0.2165, 0.0995, 0.7452], ["P", "4a", 0.2832, 0.3999, 0.189]], "relaxed_in": "r²SCAN", "before_relaxation": {"source": "a guess, made by putting other elements into another crystal's structure, and relaxing or resizing it with learned potentials", "space_group": "Cc", "cell": {"a": 9.177, "b": 15.933, "c": 7.162, "beta": 91.44}, "sites": [["Na", "4a", 0, 0.0372, 0], ["Na", "4a", 0.0122, 0.3616, 0.335], ["Na", "4a", 0.227, 0.4338, 0.7938], ["Na", "4a", 0.2893, 0.0694, 0.3526], ["Na", "4a", 0.3063, 0.2659, 0.4946], ["Yb", "4a", 0.2094, 0.238, 0.0007], ["Nb", "4a", 0.01, 0.1671, 0.6081], ["P", "4a", 0.0027, 0.3085, 0.7229], ["P", "4a", 0.0203, 0.1751, 0.2733], ["P", "4a", 0.2186, 0.1005, 0.7423], ["P", "4a", 0.288, 0.3998, 0.1875]]}}, "values": {"formation_energy_eV_per_atom": -0.785, "energy_above_hull_meV_per_atom": 8, "cohesive_energy_eV_per_atom": 3.27, "band_gap_eV": 0.27, "gap_is_direct": false, "least_direct_gap_eV": 0.29, "density_g_per_cm3": 3.21, "volume_Å3_per_atom": 23.73, "magnetic_order": "none", "formation_energy_with_spin_orbit_eV_per_atom": -0.783, "band_gap_with_spin_orbit_eV": 0.0, "states_at_fermi_level_with_spin_orbit_per_eV_per_atom": null, "dimensions_of_bonding": 3, "is_polar": true, "nearest_neighbours_Å": {"Nb–P": 2.38, "Na–P": 2.81, "Yb–P": 2.83}, "neighbours": {"Na1": "5 P at 2.95 to 3.35 Å, 1 Nb at 3.29 Å and 3 Na (1 at 3.30, 1 at 3.34 and 1 at 3.39 Å) [1 more P at 3.69 Å]", "Na2": "4 P at 2.81 to 3.02 Å, 2 Na at 3.24 and 3.60 Å and 2 Yb at 3.46 and 3.59 Å", "Na3": "4 P at 2.87 to 3.14 Å, 3 Na (1 at 3.30, 1 at 3.39 and 1 at 3.48 Å) and 1 Yb at 3.47 Å", "Na4": "4 P at 2.89 to 3.04 Å [NaP₄, with angles of 82 to 134°]", "Na5": "6 P at 2.90 to 3.34 Å, 2 Na at 3.24 and 3.29 Å and 1 Nb at 3.26 Å [NaP₆ octahedron, uneven bonds, angles 71 to 105°]", "Yb": "5 P at 2.83 to 3.11 Å, 2 Nb at 3.21 and 3.50 Å and 8 Na at 3.46 to 3.80 Å [1 more P at 3.65 Å]", "Nb": "4 P (1 at 2.38, 1 at 2.39 and 2 at 2.40 Å), 2 Yb at 3.21 and 3.50 Å and 7 Na at 3.26 to 3.68 Å [NbP₄ tetrahedron]", "P1": "1 Nb at 2.40 Å, 5 Na (4 at 2.90 to 2.96 and 1 at 3.34 Å) and 2 Yb at 2.94 and 3.11 Å", "P2, P3 and P4": "1 Nb at 2.38 to 2.40 Å, 1 Yb at 2.83 to 2.99 Å and 6 Na at 2.81 to 3.35 Å"}, "lowest_mixture_of_other_formulas": [{"formula": "Na7NbP4", "space_group": "Pmn2_1", "share_of_atoms": 0.779, "formation_energy_eV_per_atom": -0.623, "structure_is_by_analogy": true}, {"formula": "Yb4P3", "space_group": "I-43d", "share_of_atoms": 0.091, "formation_energy_eV_per_atom": -1.527, "structure_is_by_analogy": true}, {"formula": "YbP", "space_group": "Fm-3m", "share_of_atoms": 0.078, "formation_energy_eV_per_atom": -1.438, "structure_is_from": "the Materials Project"}, {"formula": "NbP", "space_group": "I4_1md", "share_of_atoms": 0.052, "formation_energy_eV_per_atom": -1.107, "structure_is_from": "the Materials Project"}], "energy_above_that_mixture_meV_per_atom": 8}, "notes_on_the_results": {"notes": ["The values with spin–orbit coupling rest on a further run, with no atom moved. All the others leave it out. The states vary steeply with energy near the Fermi level, so their average can be far from the density at that level itself.", "With a gap as narrow as this crystal's, r²SCAN can put the wrong valley lowest, as it does in Ge.", "Through its 4 to 6 P, each Na shares faces with 0 to 2 Na, 0 to 1 Yb and 0 to 1 Nb, edges with 1 to 7 Na, 1 to 2 Yb and 1 to 2 Nb, and corners with 11 to 16 Na (Na–P–Na 85 to 150°), 1 to 3 Yb and 1 to 2 Nb. Through its 5 P, Yb shares a face with 1 Na, edges with 7 Na and 2 Nb, and corners with 11 Na, 2 Yb (Yb–P–Yb 141°) and 1 Nb. Through its 4 P, Nb shares a face with 1 Na, edges with 6 Na and 2 Yb, and corners with 8 Na and 1 Yb.", "The formation energy is relative to bcc Na, fcc Yb, bcc Nb and black P (measured enthalpies usually start from red P or else from white P, which lies higher).", "The relaxed crystal is itself among the listed phases, one built by analogy with a form of Na₅SrNbP₄.", "No moments survive from a start with parallel spins.", "The band gap is indirect, from the zone-boundary point k = (0, 0, 0.5) to Γ. The least direct gap lies at Γ. r²SCAN puts ytterbium's filled 4f states too high, so the real gap may be much wider than r²SCAN's. Here k is in the reciprocal axes of the conventional cell.", "With spin–orbit coupling any gap is at most 0.05 eV."]}, "run_times": {"relaxation_and_ground_state": ["The learned potential PET-MAD, first guess at the structure, which DFT may not use (22 atoms): 11 s on 4 vCPUs (AMD EPYC).", "r²SCAN single point, 4 runs (22 atoms): from 20 s (24 k-points, spin-polarised, light settings) to 30 s (96 k-points) on 16 vCPUs (Intel Xeon), summing to 1.8 min.", "r²SCAN single point, 2 runs (22 atoms, 24 k-points): 27 s (light settings) and 39 s on 4 vCPUs (Intel Xeon).", "r²SCAN relaxation (22 atoms, 32 k-points, 6 steps): 16 s on 16 vCPUs (AMD EPYC).", "r²SCAN single point with band energies, 2 runs (22 atoms, 48 k-points): 30 s (bands at 15 k-points) and 46 s (bands at 93 k-points) on 16 vCPUs (Intel Xeon).", "r²SCAN+SOC single point with band energies (22 atoms, 24 k-points, bands at 12 k-points): 49 s on 16 vCPUs (Intel Xeon).", "r²SCAN+SOC single point with density of states (22 atoms, 45 k-points, 360-point k-mesh for the density of states): 24 min on 16 vCPUs (Intel Xeon).", "Together these used 7.6 vCPU-hours."]}}